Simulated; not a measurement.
{"title": "SiH₂(g) → SiH₂*, at two bonded surface atoms (bare C and bare C) on otherwise H-covered diamond(110)", "sort": "addition to dangling bonds", "process": "epitaxy on diamond from the vapour, or its doping, pretreatment or contamination", "equation": "SiH₂(g) → SiH₂*", "surface": "H-covered diamond(110): unreconstructed. Each dangling bond bears H, except at the reacting site. The site is two bonded surface atoms (C and C), which are bare. What it costs to uncover a site isn't counted. In the equation, * marks a group on the surface.", "molecules": ["silylene"], "series": [{"series": "addition to dangling bonds, as the crystal changes (reaction: SiH₂(g) → SiH₂*; face: (110); cover of the other sites: H; site: two bonded surface atoms)", "what_changes": "the crystal", "here": "diamond, at two bonded surface atoms (bare C and bare C)"}, {"series": "addition to dangling bonds, as the face changes (reaction: SiH₂(g) → SiH₂*; crystal: diamond; cover of the other sites: H)", "what_changes": "the face", "here": "(110), at two bonded surface atoms (bare C and bare C)"}], "method": {"slab": "The slab has 4 atomic layers, and was built at the bulk's r²SCAN+rVV10 lattice constants. Its lowest layer is held, as is the underside's ending of H. The top's reconstruction and cover were chosen, and weren't tested against others. For this record DFT relaxed all but the 48 held atoms of the slab's 142 (C₉₆H₄₆), in a periodic cell of 10.06 by 10.67 Å at 90° (1.07 nm²) that is 20 Å high.", "dft": "Plane-wave PAW DFT in our DFT code, with a cutoff of 510 eV (around which the plane waves fade out), a 2×2 mesh of k-points shifted from Γ by 0.5 and 0.5 of a step, Gaussian smearing of 0.02 eV and a dipole correction. Each gas is one molecule in a box, at the same cutoff. Structures were converged on r²SCAN+rVV10's own forces, to 0.03 eV/Å unless a doubt says otherwise, by our optimiser, in which a learned potential only chooses the next point. Each energy is then a single point with a search for lower electronic states, magnetic ones included. The values in HSE06-D3(BJ), rev-vdW-DF2, RPBE and ωB97M-V are such single points on r²SCAN+rVV10's structures, and not those methods' own minima or saddles. RPBE has no dispersion term, so can put a state that dispersion binds, as it does a large adsorbed molecule, far too high.", "search": "Paths were searched with the potential PET-MAD (PET-MAD-S 1.6, learned from r²SCAN without spin), with D3(BJ) added. From 1 choice of reacting atoms it relaxed 80 poses with the bonds half made, tried to climb from 1 of them to saddles, and drove the bonds from 10 other starts, and found 10 paths, repeats included. One of the lowest paths was then tried in DFT. A lower path, or another reaction altogether, may exist. Any barrier between the gas and the path's start wasn't searched for in DFT.", "zero_point_terms": "They are harmonic, from the vibrations of 11 atoms at and around the reacting bonds, with all the others held. Each is for r²SCAN+rVV10's own states, and needn't suit a method whose value is between others."}, "known_errors": ["This sort of step missed our check against measurements. Against the measured activation energy of acetylene's sticking on Si(001), with zero-point terms added and the lowest of our mechanisms, r²SCAN+rVV10 was 0.50 eV too low (311% of its size). On the same structures the error was 0.48 eV (302%) in HSE06-D3(BJ), 0.41 eV (255%) in rev-vdW-DF2, 0.01 eV (6%) in RPBE. An apparent activation energy of sticking is only a rough measure of the saddle's energy from the gas.", "In 94 random steps of this kind, a second search with two to four times the tries found a path more than 0.1 eV lower, or one with no barrier, in 6, where barriers averaged 1.0 eV. Six slower ones hadn't ended, and neither search can find a mechanism that wasn't among its routes.", "On our structures, mostly of non-metals, VASP's single points repeated 133 of r²SCAN+rVV10's barriers to 0.008 eV on average (1% of their mean size), and 159 reaction energies to 0.012 eV (1%). A finer k-mesh moved such values by under 0.01 eV on average (under 1%), and by 0.17 eV at most.", "Energies are electronic ones, extrapolated to no smearing, with no zero-point, thermal or entropy terms and no spin–orbit coupling. They hold for this slab and coverage, and the slab's size wasn't varied for this case."], "doubts": ["Some of these results are doubtful; see the notes after them."], "reacting_bonds": {"site_and_mechanism": "the Si atom bridges the two sites", "bonds_to_form": ["Si143–C11", "Si143–C6"]}, "outcome": "No barrier was found along this path. DFT followed it downhill to the reacted state. It starts 0.71 eV below the reactants apart, with the gas's nearest atom 2.7 Å from one of the surface's. That took a rough scan of the bonds' lengths out of a shallow minimum, which rose by no more than 0.01 eV. The gas can also stay whole, as the adsorbed complex, and the barrier from that is unknown.", "values": [{"quantity": "barrier from the path's start to its end", "definition": "No saddle was found, in r²SCAN+rVV10. The other methods didn't test that.", "eV": {"r²SCAN+rVV10": 0.0}}, {"quantity": "adsorption energy, with a bond of the step's already formed", "definition": "The energy of the adsorbed complex less that of the reactants apart. In that state C11–Si143 formed already, so the step has begun. Only places near the reacting sites were searched.", "eV": {"r²SCAN+rVV10": -2.28, "HSE06-D3(BJ)": -2.33, "rev-vdW-DF2": -2.01, "RPBE": -1.43, "ωB97M-V": -1.97}, "agreement": "The slab's 4 methods with dispersion agree on the sign, and span 0.36 eV, or 16% of r²SCAN+rVV10's value. RPBE, without dispersion, has the same sign as r²SCAN+rVV10.", "zero_point_term_to_add_eV": {"r²SCAN+rVV10": 0.16}}, {"quantity": "reaction energy", "definition": "The energy of the path's end less that of the reactants apart. It's negative where the step releases energy. The product is the minimum in which this path ends, and may not be the lowest.", "eV": {"r²SCAN+rVV10": -3.27, "HSE06-D3(BJ)": -3.46, "rev-vdW-DF2": -3.02, "RPBE": -2.4, "ωB97M-V": -3.36}, "agreement": "The slab's 4 methods with dispersion agree on the sign, and span 0.44 eV, or 13% of r²SCAN+rVV10's value. RPBE, without dispersion, has the same sign as r²SCAN+rVV10.", "zero_point_term_to_add_eV": {"r²SCAN+rVV10": 0.23}}], "states": {"about": "All of these are r²SCAN+rVV10's, unless a key names another method. An atom's number is its place in the cell, and a bonded neighbour is any atom within about 1.3 times the sum of the covalent radii, which at a saddle can be a mere contact. Energies count from the surface before the step, with any arriving gas far away. Stiff vibrations are the harmonic ones above 1300 cm⁻¹, of the atoms around the reacting bonds alone. Atoms' moments are Hirshfeld's. A slab's gap and edges are those of the whole thin slab at its k-points, surface states and underside included, so they aren't the material's own. Those points omit Γ, so they can overstate even the slab's gap, and serve only to compare states. Where a molecule has no bound empty level, its LUMO is a state of its box. The dipole is the whole cell's, and is positive where its positive end is on top.", "in_order": [{"state": "the surface before the step", "is": "a minimum", "stiff_vibrations_per_cm": [1325, 1381, 3054, 3054], "bonded_neighbours_Å": {"C6": "C11 1.41, C10 1.49, C30 1.51", "C11": "C6 1.41, C7 1.49, C35 1.51"}, "bader_charges_e": {"C6": -0.09, "C11": -0.09}, "moments_muB": {"cell": 0.0, "C6": 0.39, "C11": -0.39}, "gap_eV": {"r²SCAN+rVV10": 2.41, "HSE06-D3(BJ)": 3.13}, "band_edges_from_the_vacuum_eV": {"r²SCAN+rVV10": {"highest_filled": -3.79, "lowest_empty": -1.38}, "HSE06-D3(BJ)": {"highest_filled": -4.22, "lowest_empty": -1.09}}, "dipole_e_Å": -0.17}, {"state": "the arriving gas", "is": "a molecule of SiH₂", "stiff_vibrations_per_cm": [2040, 2044], "bonded_neighbours_Å": {"Si143": "H145 1.52, H144 1.52"}, "bader_charges_e": {"Si143": 1.38}, "homo_lumo_gap_eV": {"r²SCAN+rVV10": 2.58, "HSE06-D3(BJ)": 3.01}}, {"state": "the adsorbed complex", "is": "a minimum off the path, the lowest that was found with the gas whole, which may lie at another site", "energy_eV": -2.28, "lengths_Å": {"Si143–C11": 1.94, "Si143–C6": 2.57}, "stiff_vibrations_per_cm": [1356, 1365, 2143, 2164, 3065, 3116], "bonded_neighbours_Å": {"C6": "C11 1.47, C10 1.49, C30 1.50", "C11": "C6 1.47, C7 1.53, C35 1.58, Si143 1.94", "Si143": "H145 1.49, H144 1.49, C11 1.94"}, "bader_charges_e": {"C6": -0.12, "C11": -0.65, "Si143": 1.98, "sum over the atoms from the gas": 0.59}, "moments_muB": {"cell": 0.0, "Si143": -0.55, "C6": 0.44}, "gap_eV": {"r²SCAN+rVV10": 1.74, "HSE06-D3(BJ)": 2.29}, "dipole_e_Å": -0.34}, {"state": "the path's start", "is": "no minimum, but the point from which DFT's free relaxation began, as the potential's search placed it", "energy_eV": -0.71, "lengths_Å": {"Si143–C11": 3.36, "Si143–C6": 3.38}}, {"state": "the path's end", "is": "a minimum", "energy_eV": -3.27, "lengths_Å": {"Si143–C11": 1.87, "Si143–C6": 1.87}, "stiff_vibrations_per_cm": [1396, 1406, 2174, 2189, 3068, 3069], "bonded_neighbours_Å": {"C6": "C30 1.53, C10 1.53, C11 1.53, Si143 1.87", "C11": "C35 1.53, C7 1.53, C6 1.53, Si143 1.87", "Si143": "H145 1.49, H144 1.49, C11 1.87, C6 1.87"}, "bader_charges_e": {"C6": -0.67, "C11": -0.67, "Si143": 2.61, "sum over the atoms from the gas": 1.21}, "gap_eV": {"r²SCAN+rVV10": 3.2, "HSE06-D3(BJ)": 3.81}, "dipole_e_Å": -0.13}]}, "structures": {"about": "Positions in Å of the reacting groups and the atoms that hold them, with the vacuum along +z. The slab is periodic in its plane, so two bonded atoms may be printed a cell apart. The minima and saddles are r²SCAN+rVV10's.", "the path's start": "C6 3.80 2.78 10.52; C7 6.28 2.68 10.61; C10 2.52 3.55 10.60; C11 5.01 3.46 10.54; C30 3.78 1.74 9.41; C35 5.03 4.49 9.41; Si143 4.45 3.04 13.82; H144 5.36 4.23 14.15; H145 3.21 3.89 14.16", "the path's end": "C6 3.77 2.69 10.62; C7 6.30 2.67 10.59; C10 2.51 3.55 10.59; C11 5.04 3.54 10.62; C30 3.77 1.75 9.41; C35 5.04 4.47 9.41; Si143 4.40 3.11 12.32; H144 5.35 2.37 13.20; H145 3.46 3.86 13.20"}, "notes_on_the_results": {"doubts": ["The single point of the arriving gas has a force of 0.24 eV/Å, where the run that made its structure had 0.01."]}, "run_times": ["relaxations with the learned potential PET-MAD and D3(BJ) (142 atoms): 33 s on 8 vCPUs (Intel Xeon).", "search for the step's paths with the learned potential PET-MAD and D3(BJ) (145 atoms): 590 s on 16 vCPUs (AMD EPYC).", "r²SCAN+rVV10 relaxation in our DFT code, with the learned potential PET-MAD choosing the steps, 3 runs (142 to 145 atoms): 70 to 287 s each on 16 vCPUs (Intel Xeon).", "r²SCAN+rVV10 single point in our DFT code, with a search for lower electronic states, 5 runs (142 to 145 atoms): 111 to 285 s each on 16 vCPUs (AMD EPYC 9755, Intel Xeon 6975P-C).", "r²SCAN+rVV10 relaxation of a molecule in our DFT code, with the learned potential PET-MAD choosing the steps (3 atoms): 16 s on 8 vCPUs (AMD EPYC).", "r²SCAN+rVV10 single point of a molecule in our DFT code, with a search for lower electronic states (3 atoms): 55 s on 8 vCPUs (AMD EPYC).", "r²SCAN+rVV10 search for saddles and their ends in our DFT code, with the learned potential PET-MAD choosing the steps (145 atoms): 1,209 s on 16 vCPUs (Intel Xeon).", "rev-vdW-DF2 single point of a molecule in our DFT code, with a search for lower electronic states (3 atoms): 14 s on 8 vCPUs (AMD EPYC).", "RPBE single point of a molecule in our DFT code, with a search for lower electronic states (3 atoms): 8 s on 8 vCPUs (AMD EPYC).", "HSE06-D3(BJ) single point of a molecule in our DFT code, with a search for lower electronic states (3 atoms): 20 s on 8 vCPUs (AMD EPYC).", "ωB97M-V single point of a molecule in our DFT code, with a search for lower electronic states (3 atoms): 45 s on 8 vCPUs (AMD EPYC).", "rev-vdW-DF2 single point in our DFT code, with a search for lower electronic states (142 atoms): 94 s on 16 vCPUs (AMD EPYC).", "RPBE single point in our DFT code, with a search for lower electronic states (142 atoms): 171 s on 16 vCPUs (Intel Xeon).", "HSE06-D3(BJ) single point in our DFT code, with a search for lower electronic states (142 atoms): 16 s on one H100.", "ωB97M-V single point in our DFT code, with a search for lower electronic states (142 atoms): 45 s on one H100.", "rev-vdW-DF2 single points on 2 structures in our DFT code, with a search for lower electronic states (145 atoms): 219 s on 16 vCPUs (Intel Xeon 6975P-C).", "RPBE single points on 2 structures in our DFT code, with a search for lower electronic states (145 atoms): 298 s on 16 vCPUs (Intel Xeon).", "HSE06-D3(BJ) single points on 2 structures in our DFT code, with a search for lower electronic states (145 atoms): 31 s on one H100.", "ωB97M-V single points on 2 structures in our DFT code, with a search for lower electronic states (145 atoms): 67 s on one H100.", "r²SCAN+rVV10 force constants by finite differences in our DFT code, 3 runs (142 to 145 atoms): 572 to 2,440 s each on 16 vCPUs (AMD EPYC, Intel Xeon).", "r²SCAN+rVV10 force constants by finite differences in our DFT code (3 atoms): 43 s on 8 vCPUs (AMD EPYC)."]}